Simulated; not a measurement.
{"formula": "La3WC3", "space_group": "Cmcm", "property": "electric field gradients and quadrupole couplings", "method": {"name": "r²SCAN", "program": "dft", "known_error": "In our tests on 74 crystals, 83 quadrupole couplings of various elements lay typically 10% from the measured ones, and within 25% four times in five, though small ones can be far off."}, "notes": ["The gradients are for atoms at rest. Vzz is the tensor's principal value of largest size. A coupling is the size of eQVzz/h, for the isotope's tabulated quadrupole moment Q (Stone, IAEA, INDC(NDS)-0833, 2021). A site's number counts its element's sites in the structure's order.", "Spin–orbit coupling is left out, which can move the gradients at and beside W. In our tests it moved some heavy elements' by next to nothing, and Bi's in Bi₂Se₃ by over half.", "We haven't compared a gradient at W with measurement, so the known error doesn't cover it."], "caution": "Some of these results are doubtful; see the notes after them.", "structure": {"cell": {"a": 9.09, "b": 11.055, "c": 5.623}, "sites": [["La", "4c", 0, 0.1132, 0.25], ["La", "8g", 0.2047, 0.3831, 0.25], ["W", "4c", 0, 0.6957, 0.25], ["C", "4c", 0, 0.8749, 0.25], ["C", "8g", 0.1954, 0.6199, 0.25]], "relaxed_in": "r²SCAN", "starting_structure": "a guess, made by putting other elements into a structure that a learned potential had relaxed, and scaling its cell"}, "values": {"sites": {"La1": {"Vzz_1e21_V_per_m2": 19.7, "asymmetry": 0.19, "Vzz_axis": "along b (towards a neighbouring C)", "isotope": "139La", "quadrupole_coupling_size_MHz": 97.9, "highest_NQR_line_MHz": 20.9}, "La2": {"Vzz_1e21_V_per_m2": 18.2, "asymmetry": 0.63, "Vzz_axis": "at 71° to its shortest bond (to C)", "isotope": "139La", "quadrupole_coupling_size_MHz": 90.4, "highest_NQR_line_MHz": 18.6}, "W": {"Vzz_1e21_V_per_m2": 56.9, "asymmetry": 0.42}, "C1": {"Vzz_1e21_V_per_m2": -2.4, "asymmetry": 0.87}, "C2": {"Vzz_1e21_V_per_m2": -2.78, "asymmetry": 0.22}}}, "ground_state": {"method": "r²SCAN", "program": "dft", "energy_above_hull_meV_per_atom": 18, "magnetic_order": "none"}, "notes_on_the_results": {"notes": ["At W, C1 and C2, a coarser mesh of k-points may change the gradient by up to a quarter, or by 0.04 × 10²¹ V/m² where it is small.", "Where the asymmetry is near 1, Vzz's sign and axis say little."]}, "run_times": {"this_property": ["r²SCAN single point with electric field gradients, 2 runs (14 atoms): 12 s (336 k-points) and 17 s (686 k-points) on 16 vCPUs (AMD EPYC)."]}}